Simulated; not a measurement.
{"conductor": "TaP (TaAs type)", "space_group": "I4_1md (109)", "shape": "a free-standing wire along [100]", "atoms_in_the_bare_cut's_repeat": "Ta35P35", "nominal_diameter_nm_at_r²SCAN's_lattice": 2.05, "series": ["The wires of TaP (TaAs type) along [100]"], "about": "The ballistic conductance counts the channels that are open along the current, with the atoms at rest. It's the most that this perfect periodic structure could pass, with ideal contacts, and isn't a resistivity: a real line conducts far less once it's longer than a mean free path, and roughness can scatter its surface's states most.", "method": "Plane-wave PAW DFT in VASP, in r²SCAN, PBEsol and RPBE, at 450 eV, with the datasets P and Ta_pv, about 11 Å of vacuum and no dipole correction. The structure is r²SCAN's, and in PBEsol and RPBE it's scaled evenly to that method's own bulk volume, without being relaxed again. The self-consistent run, which gives the work function, has a Gaussian smearing of 0.06 eV, and k-points that span 60 Å or more. In its fixed potential we took the bands and their slopes at 72 k-points in r²SCAN, on a mesh that is 3 times as fine near the Fermi level. Our own script then continued each level linearly across its cell of that mesh, found the chemical potential at 300 K, and averaged the number of open channels over the electrons' energies. The bulk's values are calculated likewise, along the same direction, with our tests' finer mesh and shorter step, which may still leave them a few per cent too high. The nominal diameter and cross-section are those of a cylinder that holds the conductor's atoms at the bulk's mean volume for an atom. The excess energy is at 0 K, over as much of the bulk crystal as its atoms make. 1 fΩ m² is 10⁻¹⁵ Ω m², and one quantum is 77.5 µS.", "structure_found_by": "Of the round cuts of about this diameter through the crystal, we took the one that breaks the fewest bonds for its girth and keeps near the formula, by a count of bonds and not by DFT. It keeps r²SCAN's bulk lattice along its axis, in the shortest repeat. PBEsol relaxed all its atoms, both as cut and from a shaken start with no symmetry. The shaken one ended no lower, to within 17 meV, so r²SCAN then relaxed the other. Longer repeats and other packings weren't searched, so it needn't be the lowest form, and a real wire might reconstruct or break up. r²SCAN's relaxation has 0.1 eV of smearing, and k-points that span 40 Å or more. With those it also tried a start with parallel moments and one with mixed signs. The cell is 0.135 eV lower with moments, so it was relaxed again with them, and the other methods start from those. Each method's final run also started from larger moments, whose state is taken, with no further relaxation, if it's over 3 meV lower. Another magnetic order may be lower still.", "tests": "Our sums gave free electrons' exact conductance within 1% in one, two and three dimensions, but they can miscount at a node or a small gap, usually upwards, unless the mesh there is very fine. Several metals' bulk conductances are within about 1% of those that a second code, our DFT code, gave by another method, and CoSi's and CuAl2's within 3%. A finer mesh moved most tested bulks' by at most about 1%. In six wires, of Cu, Ru, Mo, NiAl, CoSi and NbAs, a cutoff of 600 eV, 5 Å more vacuum or denser k-points in the self-consistent run moved r²SCAN's conductance by at most 1.3%, its excess energy by 0.2% and its work function by 0.09 eV (2%). Two other settings matter more. ", "lab_check": "The conductance hasn't been checked against measurements. The work functions missed our check, on 24 clean faces of ten elements, in films of 1.5 nm or more, against Derry, Kern and Worth's recommended values (as arXiv:1902.07811 quotes them). On average r²SCAN's were 0.28 eV (5.9%) off, PBEsol's 0.20 eV (4.2%) and RPBE's 0.41 eV (8.7%), mostly too low, where our mark was 5%. Their changes between faces were 38 to 43% off, against a mark of 35%, though about 89% had the right sign.", "doubts": ["Some of these results are doubtful; see the notes after them."], "results": {"r²SCAN": {"ballistic_conductance_along": {"[100]": {"in_quanta_of_2e2_over_h": 7.0, "per_area_of_the_cross_section_per_fOhm_m2": 0.164, "the_bulk's_per_fOhm_m2": 0.0484, "over_the_bulk's": 3.38, "quanta_with_the_chemical_potential_shifted_by_eV": {"-0.2": 8.2, "-0.1": 7.6, "+0.1": 8.52, "+0.2": 8.68}, "percent_in_the_up_spin": 50, "conductivity_over_the_bulk's_if_all_states_had_one_lifetime": 1.11}}, "density_of_states_at_the_chemical_potential_per_eV_and_atom_of_the_conductor": 0.344, "the_bulk's_density_of_states": 0.0328, "work_function_eV": 4.15, "excess_energy_eV_per_atom": 0.492, "excess_energy_per_nominal_surface_J_m2": 2.57, "moments_in_the_atoms'_spheres_muB": {"least": -0.44, "most": 0.35, "sum": 0.74}, "another_state_of_the_spins": {"from": "larger starting moments", "the_cell's_energy_over_the_state_above_eV": 0.003, "moments_muB": {"least": -0.44, "most": 0.35, "sum": 0.52}}}, "PBEsol": {"lengths_scaled_by": 0.994, "ballistic_conductance_along": {"[100]": {"in_quanta_of_2e2_over_h": 8.39, "per_area_of_the_cross_section_per_fOhm_m2": 0.199, "the_bulk's_per_fOhm_m2": 0.0482, "over_the_bulk's": 4.12, "quanta_with_the_chemical_potential_shifted_by_eV": {"-0.2": 7.98, "-0.1": 8.6, "+0.1": 9.79, "+0.2": 10.4}, "percent_in_the_up_spin": 55, "conductivity_over_the_bulk's_if_all_states_had_one_lifetime": 1.15}}, "density_of_states_at_the_chemical_potential_per_eV_and_atom_of_the_conductor": 0.5, "the_bulk's_density_of_states": 0.0335, "work_function_eV": 4.19, "excess_energy_eV_per_atom": 0.524, "excess_energy_per_nominal_surface_J_m2": 2.77, "moments_in_the_atoms'_spheres_muB": {"least": -0.22, "most": 0.3, "sum": 0.07}}, "RPBE": {"lengths_scaled_by": 1.0073, "ballistic_conductance_along": {"[100]": {"in_quanta_of_2e2_over_h": 8.05, "per_area_of_the_cross_section_per_fOhm_m2": 0.185, "the_bulk's_per_fOhm_m2": 0.0478, "over_the_bulk's": 3.88, "quanta_with_the_chemical_potential_shifted_by_eV": {"-0.2": 8.21, "-0.1": 8.56, "+0.1": 9.33, "+0.2": 9.77}, "percent_in_the_up_spin": 56, "conductivity_over_the_bulk's_if_all_states_had_one_lifetime": 1.14}}, "density_of_states_at_the_chemical_potential_per_eV_and_atom_of_the_conductor": 0.454, "the_bulk's_density_of_states": 0.036, "work_function_eV": 3.97, "excess_energy_eV_per_atom": 0.435, "excess_energy_per_nominal_surface_J_m2": 2.24, "moments_in_the_atoms'_spheres_muB": {"least": -0.3, "most": 0.38, "sum": 0.03}}}, "agreement_on_the_conductance_per_area": {"[100]": {"range_across_methods_as_percent_of_their_mean": 19, "it_is": "above the bulk's in every method"}}, "inside_the_wire": {"about": "In r²SCAN. The shares of the conductance along [100] weigh each state by its projections on the atoms' spheres, which favour d orbitals.", "a_bond_joins_atoms_of_the_ideal_cut_within_A": 3.03, "percent_of_the_bulk's_bonds_lost": 11, "mean_change_in_a_bond's_length_percent": -0.3, "widest_distance_across_between_nuclei_A": 19.4, "percent_of_atoms_that_lost_a_bond": 33, "percent_of_the_conductance_on_those": 59}, "structure_in_r²SCAN": {"repeat_A": [[3.3248, 0.0, 0.0]], "currents'_directions": {"[100]": [1.0, 0.0, 0.0]}, "atoms_A": [["P", 0.0, 8.222, 12.907], ["Ta", 1.662, 6.56, 13.848], ["P", 1.662, 8.221, 15.759], ["Ta", 1.662, 9.877, 13.845], ["Ta", 1.662, 8.232, 11.014], ["Ta", 0.0, 6.547, 16.705], ["P", 0.0, 4.894, 12.902], ["Ta", 0.0, 9.878, 16.707], ["P", 1.662, 4.9, 15.731], ["P", 0.0, 11.553, 12.904], ["P", 0.0, 6.583, 10.067], ["P", 1.662, 11.53, 15.732], ["Ta", 1.662, 4.912, 11.012], ["P", 0.0, 9.9, 10.06], ["Ta", 1.662, 11.553, 11.013], ["Ta", 1.662, 3.21, 13.815], ["P", 1.662, 6.571, 18.609], ["P", 1.662, 9.903, 18.613], ["Ta", 1.662, 13.217, 13.824], ["Ta", 0.0, 3.217, 16.644], ["Ta", 0.0, 8.237, 8.158], ["Ta", 0.0, 8.238, 19.587], ["Ta", 0.0, 13.178, 16.672], ["P", 0.0, 3.259, 10.075], ["P", 0.0, 1.569, 12.861], ["Ta", 0.0, 4.93, 8.165], ["Ta", 0.0, 4.868, 19.556], ["P", 0.0, 13.226, 10.087], ["P", 1.662, 1.535, 15.713], ["P", 1.662, 3.283, 18.509], ["Ta", 0.0, 11.576, 8.138], ["Ta", 0.0, 11.614, 19.559], ["P", 1.662, 6.582, 7.204], ["P", 1.662, 9.878, 7.205], ["Ta", 1.662, 1.518, 10.938], ["P", 0.0, 14.963, 12.937], ["P", 1.662, 13.209, 18.539], ["P", 1.662, 14.792, 15.749], ["Ta", 1.662, 14.92, 10.978], ["P", 0.0, 6.506, 21.565], ["P", 0.0, 9.989, 21.576], ["Ta", 1.662, -0.155, 13.833], ["P", 1.662, 3.256, 7.199], ["P", 1.662, 13.368, 7.193], ["Ta", 0.0, -0.16, 16.656], ["Ta", 1.662, 8.245, 22.126], ["Ta", 0.0, 1.616, 19.328], ["Ta", 0.0, 1.76, 8.18], ["Ta", 1.662, 16.468, 14.085], ["Ta", 0.0, 6.577, 5.297], ["Ta", 0.0, 9.819, 5.287], ["P", 0.0, -0.147, 9.743], ["P", 0.0, 3.061, 21.371], ["Ta", 0.0, 14.893, 19.276], ["Ta", 0.0, 14.861, 8.323], ["Ta", 0.0, 16.425, 16.535], ["Ta", 1.662, 4.724, 22.098], ["P", 0.0, 13.458, 21.35], ["Ta", 1.662, 11.783, 22.079], ["P", 1.662, -0.056, 18.655], ["P", 0.0, 16.575, 9.955], ["P", 1.662, 8.198, 4.296], ["Ta", 0.0, 3.45, 5.398], ["P", 0.0, -1.808, 12.836], ["P", 1.662, 16.57, 18.456], ["P", 1.662, -1.744, 15.683], ["P", 1.662, 4.883, 4.294], ["Ta", 0.0, 12.645, 5.485], ["Ta", 1.662, -1.412, 11.102], ["P", 1.662, 11.5, 4.102]], "their_moments_muB": [0.0, 0.0, 0.0, 0.0, 0.0, 0.0, 0.0, 0.01, 0.0, 0.0, 0.0, 0.0, -0.01, 0.0, 0.0, 0.0, 0.0, 0.0, 0.02, 0.0, 0.01, 0.02, 0.0, 0.0, 0.01, 0.0, 0.04, -0.01, 0.0, 0.0, 0.03, 0.04, 0.0, 0.0, -0.04, -0.01, 0.0, 0.0, 0.05, 0.0, 0.0, -0.01, 0.0, -0.01, 0.0, -0.13, -0.01, 0.33, 0.23, -0.02, 0.01, -0.02, 0.0, -0.02, 0.34, -0.06, -0.15, 0.0, -0.16, 0.0, -0.01, 0.0, -0.45, -0.01, 0.0, -0.01, 0.02, 0.01, 0.31, 0.0]}, "notes_on_the_results": {"doubts": ["An atom moved by 0.6 Å from the ideal cut, so this has partly rebuilt itself, and may no longer have the named faces or the crystal's packing.", "It has moments in r²SCAN, unlike the bulk in these runs. r²SCAN tends to overestimate a metal's moments, so they may be too large or spurious.", "In r²SCAN two starts ended in different states of the spins. "]}, "run_times": ["r²SCAN relaxation of a bulk crystal, in VASP, 2 runs (4 atoms): 54 to 181 s each on 16 vCPUs (AMD EPYC, Intel Xeon).", "r²SCAN bands of a bulk crystal, in VASP (4 atoms): 4,726 s on 32 vCPUs (Intel Xeon).", "PBEsol relaxation of a bulk crystal, in VASP, 2 runs (4 atoms): 17 to 97 s each on 16 vCPUs (AMD EPYC).", "PBEsol bands of a bulk crystal, in VASP (4 atoms): 1,688 s on 32 vCPUs (Intel Xeon).", "RPBE relaxation of a bulk crystal, in VASP, 2 runs (4 atoms): 16 to 93 s each on 16 vCPUs (AMD EPYC, Intel Xeon).", "RPBE bands of a bulk crystal, in VASP (4 atoms): 1,651 s on 32 vCPUs (Intel Xeon).", "PBEsol relaxation of a wire, in VASP, 2 runs (70 atoms): 11,466 to 12,421 s each on 32 vCPUs (AMD EPYC, Intel Xeon).", "r²SCAN relaxation of a wire, in VASP, 2 runs (70 atoms): 12,120 to 28,619 s each on 32 vCPUs (AMD EPYC, Intel Xeon).", "r²SCAN single point of a wire, in VASP, 3 runs (70 atoms): 9,607 to 20,118 s each on 32 vCPUs (AMD EPYC, Intel Xeon).", "r²SCAN relaxation of a wire, in VASP, which ended unfinished (70 atoms): 18,999 s on 32 vCPUs (AMD EPYC).", "r²SCAN bands of a wire, in VASP (70 atoms): 51,231 s on 32 vCPUs (AMD EPYC).", "r²SCAN single point of a bulk crystal, in VASP (4 atoms): 159 s on 16 vCPUs (Intel Xeon).", "PBEsol bands of a wire, in VASP (70 atoms): 25,740 s on 32 vCPUs (AMD EPYC).", "PBEsol single point of a wire, in VASP (70 atoms): 5,547 s on 32 vCPUs (AMD EPYC).", "PBEsol single point of a bulk crystal, in VASP (4 atoms): 210 s on 16 vCPUs (AMD EPYC).", "RPBE bands of a wire, in VASP (70 atoms): 26,573 s on 32 vCPUs (AMD EPYC).", "RPBE single point of a wire, in VASP (70 atoms): 7,229 s on 32 vCPUs (Intel Xeon).", "RPBE single point of a bulk crystal, in VASP (4 atoms): 115 s on 16 vCPUs (Intel Xeon)."]}